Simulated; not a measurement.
{"title": "Ordered monolayers of R–SH (R = biphenyl-4-yl) on bare monoclinic WO₃(001)", "method": "Plane-wave PAW DFT in VASP 6.6.1, at 0 K with no vibrations. rev-vdW-DF2 relaxed the structures, and r²SCAN+rVV10, optB88-vdW and BEEF-vdW are single points on those. The three vdW-DFs use VASP's recommended PAW datasets at 500 eV, and r²SCAN+rVV10 harder ones at 600 eV. The single points have real-space projectors, a dipole correction and on a metal a finer mesh of k-points than the relaxations. Smearing is Gaussian, of 0.15 eV on a metal and otherwise 0.03, and energies are extrapolated to none. At each density, rigid molecules with extended chains were packed from random starts, the learned potential PET-MAD-S with D3 relaxed and varied the best of those, and DFT relaxed the lowest few. The free molecule is the lowest of up to four conformers, with its chain extended. A second search on the potential began from the lowest arrangements of the heads and their protons that it had found with ethyl tails.", "known_errors": "This kind of calculation missed our marks against measured monolayers, each of which was compared at its measured density, or else at the one with the lowest energy per molecule. For 33 layers the change of work function was off by 0.5 to 0.6 eV (69 to 87%, by the functional), mostly too negative, which is about as poor as guessing one value. Only 8 of those were measured from a clean face, and there rev-vdW-DF2 was off by 0.4 eV (56%). The tilts of 22 were off by 23° (109%), mostly too large. The thicknesses of 13 were off by 18%, and the densities of 18 by 19%, both mostly too small. The energies are unchecked. A second, harder search of 55 random layers found a packing over 0.1 eV lower for 3 of them, by up to 0.3 eV (16%). It moved their changes of work function, which depend strongly on the packing, by about 0.14 eV (12%) on average, and by up to 1.6 eV. Finer k-points moved 16 layers' energies by at most 0.02 eV (0.3% on average). The layer is a perfect crystal with at most three molecules in its cell, on a flat face. So small a cell can space the heads unevenly, which overstates a layer's crowding. A real layer has disordered chains, domains and pinholes, and may rebuild the face, as thiolates do on Cu, Ag and Au by binding adatoms. The search started from the stated form of the head, with acidic protons free to move, so another form may be lower. No barrier to forming the layer, or to its falling apart, was calculated. The energies leave out the entropy that a gas loses on binding, and any solvent, so they don't by themselves say which density forms. ", "face": {"name": "bare monoclinic WO₃(001)", "made": "The slab was cut from the bulk crystal, with 4 layers of octahedra, of which the lowest 2 are held. Half of the outer W keep their upright O. Its back is bare and relaxed. It keeps the lattice constants of r²SCAN+rVV10, and was relaxed again in each layer's own cell.", "caveat": "The crystal's relaxed lattice is up to 2.5% from the measured one (Acta Cryst. B 25, 1420), and the slab's W planes lie 3 to 4% further apart than in that relaxed crystal."}, "molecule": {"formula": "C₁₂H₁₀S", "smiles": "Sc1ccc(cc1)c1ccccc1", "R": "biphenyl-4-yl"}, "equation": "R–SH → RS* + H*", "notation": "* marks what is on the face, and a negative energy is downhill from the clean face and the gas. The H* is on one of the face's anions. A tilt is from the face's normal, and the thickness runs from the clean face's highest atom to each molecule's highest, both other than H, and is averaged over the cell's molecules. The change of work function is that of the vacuum level over the face, against that under the slab. It leaves out band bending.", "layers": [{"molecules_per_nm²": 3.69, "area_per_molecule_Å²": 27.1, "molecules_in_the_cell": 2, "k_points": "2×2", "energy_of_the_equation_per_molecule_eV": {"rev-vdW-DF2": -1.4, "r²SCAN+rVV10": -1.47, "optB88-vdW": -1.74, "BEEF-vdW": -0.94}, "energy_per_area_in_rev-vdW-DF2_eV_per_nm²": -5.2, "change_of_work_function_eV": {"rev-vdW-DF2": -1.99, "r²SCAN+rVV10": -2.02, "optB88-vdW": -1.99, "BEEF-vdW": -1.96}, "tilt_of_each_tail_degrees": [30, 30], "thickness_Å": 7.8, "each_molecule's_bonds_to_the_face_Å": ["S–W 2.88", "S–W 2.84"], "packings_relaxed_with_the_potential": 384, "DFT's_other_packings_above_it_eV_per_molecule": [0.11, 0.17], "doubts": ["Some of these results are doubtful; see the notes after them."], "notes_on_the_results": {"doubts": ["Protons moved as it relaxed. In each cell the molecules have given none to the face, where by the equation they give 2. The values are of the relaxed structure."]}}, {"molecules_per_nm²": 1.84, "area_per_molecule_Å²": 54.2, "molecules_in_the_cell": 1, "k_points": "2×2", "energy_of_the_equation_per_molecule_eV": {"rev-vdW-DF2": -1.29, "r²SCAN+rVV10": -1.39, "optB88-vdW": -1.62, "BEEF-vdW": -0.85}, "energy_per_area_in_rev-vdW-DF2_eV_per_nm²": -2.4, "change_of_work_function_eV": {"rev-vdW-DF2": -1.25, "r²SCAN+rVV10": -1.25, "optB88-vdW": -1.25, "BEEF-vdW": -1.22}, "tilt_of_each_tail_degrees": [64], "thickness_Å": 4.8, "each_molecule's_bonds_to_the_face_Å": ["S–W 2.92"], "packings_relaxed_with_the_potential": 216, "DFT's_other_packings_above_it_eV_per_molecule": [0.01, 0.34], "doubts": ["Some of these results are doubtful; see the notes after them."], "notes_on_the_results": {"doubts": ["Protons moved as it relaxed. In each cell the molecules have given none to the face, where by the equation they give 1. The values are of the relaxed structure."]}}], "between_the_densities": {"molecules_per_nm²_with_the_lowest_energy_per_molecule": {"rev-vdW-DF2": 3.69, "r²SCAN+rVV10": 3.69, "optB88-vdW": 3.69, "BEEF-vdW": 3.69}, "one_density_is_within_0.05_eV_of_the_lowest_in_every_method": true, "energy_of_each_added_molecule_eV": {"from 1.84 to 3.69 per nm²": {"rev-vdW-DF2": -1.5, "r²SCAN+rVV10": -1.6, "optB88-vdW": -1.8, "BEEF-vdW": -1.0}}, "note": "An added molecule's energy is a small difference between two layers, which magnifies their errors several times."}, "structure_of_one_layer": {"molecules_per_nm²": 3.69, "cell_Å": [[5.187, 5.208, 0.0], [-5.229, 5.208, 0.0], [0.0, 0.0, 48.0]], "atoms_Å": ["O -0.80 6.32 1.00 held", "O -1.10 1.44 1.01 held", "O 2.88 4.85 2.70 held", "O -2.56 7.49 2.78 held", "O -4.86 5.13 2.78 held", "W 4.05 6.33 2.66 held", "W -1.08 6.26 2.66 held", "O -2.29 4.81 2.75 held", "O 0.05 7.77 3.19 held", "W -3.74 3.76 3.41 held", "W 1.56 3.66 3.41 held", "O 0.37 5.11 3.17 held", "O 2.63 7.51 3.17 held", "O 0.11 2.53 3.24 held", "O 4.07 5.95 4.96 held", "O -1.42 6.23 4.98 held", "O 1.92 3.69 5.10 held", "O -3.69 4.07 5.10 held", "O 0.40 7.39 6.67 held", "O -2.21 2.54 6.73 held", "O 0.05 4.71 6.72 held", "W -1.01 6.20 6.66 held", "W -1.07 1.10 6.66 held", "O 0.46 2.13 6.73 held", "O 2.63 5.15 7.22 held", "W 1.60 3.62 7.29 held", "W -3.71 3.69 7.29 held", "O -0.02 9.96 7.22 held", "O -2.19 7.70 7.23 held", "O -2.53 5.11 7.28 held", "O -0.68 6.24 8.86 held", "O -0.98 1.37 8.87 held", "O 1.51 8.47 9.00", "O 1.21 3.58 9.01", "O 3.13 4.64 10.57", "O -2.56 7.25 10.65", "O -4.63 5.13 10.67", "W 4.21 6.16 10.59", "W -1.01 6.18 10.60", "O -2.03 4.61 10.65", "O 0.02 7.75 11.12", "W 1.60 8.77 11.18", "W 1.58 3.58 11.18", "O 0.56 5.15 11.11", "O 2.67 7.23 11.10", "O 0.07 2.49 11.20", "O 4.19 5.80 12.76", "O -1.30 6.11 12.79", "O 1.97 3.56 12.90", "O -3.51 3.86 12.92", "O 0.61 7.17 14.58", "O -1.96 2.43 14.71", "O 0.11 4.55 14.67", "W -0.94 6.12 14.52", "W 4.24 6.06 14.50", "O 0.63 1.91 14.67", "O 2.71 5.07 15.04", "W 1.66 3.47 15.15", "W 1.68 8.72 15.15", "O 0.08 9.75 15.00", "O -1.97 7.64 15.06", "O -2.44 5.06 15.14", "O 1.63 8.40 16.85", "O 1.42 3.43 16.87", "S 4.63 5.91 17.35", "C 3.65 6.63 18.64", "C 2.67 5.89 19.32", "C 2.10 6.42 20.47", "C 2.46 7.69 20.96", "C 3.37 8.45 20.20", "C 3.97 7.93 19.06", "C 1.97 8.18 22.27", "C 1.88 9.55 22.55", "C 1.48 10.01 23.81", "C 1.17 9.10 24.82", "C 1.24 7.73 24.55", "C 1.63 7.27 23.29", "H 2.37 4.91 18.96", "H 1.35 5.82 21.01", "H 3.67 9.44 20.54", "H 4.73 8.51 18.52", "H 2.12 10.28 21.77", "H 1.42 11.09 23.99", "H 0.87 9.45 25.81", "H 1.00 7.00 25.33", "H 1.72 6.20 23.12", "S -0.37 5.91 17.29", "C -1.24 6.83 18.52", "C -2.53 6.41 18.89", "C -3.12 6.94 20.03", "C -2.45 7.86 20.85", "C -1.20 8.33 20.42", "C -0.60 7.83 19.27", "C -3.01 8.28 22.16", "C -2.15 8.65 23.22", "C -2.67 9.00 24.46", "C -4.05 9.01 24.68", "C -4.91 8.65 23.64", "C -4.40 8.29 22.40", "H -3.04 5.65 18.30", "H -4.12 6.57 20.31", "H -0.68 9.09 21.00", "H 0.39 8.20 18.96", "H -1.07 8.62 23.08", "H -1.98 9.27 25.27", "H -4.45 9.28 25.66", "H -5.99 8.66 23.80", "H -5.08 8.01 21.60", "H 4.06 4.68 17.40", "H 5.94 11.88 17.29"]}, "run_times": ["rev-vdW-DF2 relaxation of a molecule in VASP, with the learned potential PET-MAD-S choosing the steps (23 atoms): 359 s on 32 vCPUs (AMD EPYC).", "single points of a molecule in VASP, in rev-vdW-DF2, optB88-vdW, BEEF-vdW (23 atoms): 350 s on 32 vCPUs (AMD EPYC).", "single points of a molecule in VASP, in r²SCAN+rVV10 (23 atoms): 216 s on 32 vCPUs (Intel Xeon).", "search over packings with the learned potential PET-MAD-S and D3, 6 runs (82 to 110 atoms): 599 to 1,049 s each on 32 vCPUs (AMD EPYC, Intel Xeon).", "rev-vdW-DF2 relaxation in VASP, with the learned potential PET-MAD-S choosing the steps, 9 runs (64 to 110 atoms): 1,038 to 8,529 s each on 32 vCPUs (AMD EPYC, Intel Xeon).", "single points in VASP, in rev-vdW-DF2, optB88-vdW, BEEF-vdW, 3 runs (64 to 110 atoms): 596 to 980 s each on 32 vCPUs (AMD EPYC).", "single points in VASP, in r²SCAN+rVV10, 3 runs (64 to 110 atoms): 817 to 2,157 s each on 32 vCPUs (AMD EPYC, Intel Xeon).", "single points in VASP, in rev-vdW-DF2, with spin, 2 runs (87 to 110 atoms): 778 to 919 s each on 32 vCPUs (AMD EPYC).", "search over packings with the learned potential PET-MAD-S and D3, 6 runs (73 to 87 atoms): 320 to 663 s each on 16 vCPUs (AMD EPYC, Intel Xeon)."]}